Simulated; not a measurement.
{"formula": "Sc2IrPd", "space_group": "P4/mmm", "property": "relaxed structure and formation energy", "method": {"name": "r²SCAN", "program": "our DFT code", "known_error": "On alloys and other crystals with few anions or none in our tests, it missed measured formation enthalpies by 0.05 eV per atom and volumes by 1.5% on average. Its competing phases and elements may have used any of our builds. Put on one zero, their energies agreed within 0.13 meV per atom in nine of ten, but about one magnetic run in fifty ended in another state."}, "notes": ["A learned potential took the relaxation's first steps, and DFT finished it. No distortion of lower symmetry was looked for, except any that an order of spins or orbitals brings, so the crystal may be unstable against one.", "The values with spin–orbit coupling rest on a further run, with no atom moved. All the others leave it out. In our tests on six compounds, our DFT code and VASP differed by 0.01 eV per atom on average in the coupling's effect on the formation energy.", "The hull is built from a list of measured and predicted phases of these elements, in the same method. Most of those were relaxed by a learned potential and then loosely by DFT, which in a few left the potential's cell as it was.", "In our tests the cohesive energies of 22 transition metals missed by 0.4 eV per atom on average, and a compound carries its elements' errors in proportion.", "The states at the Fermi level are averaged over about 0.1 eV.", "The formation energy is relative to hcp Sc (ferromagnetic in r²SCAN, unlike the real metal; the moments lower that metal by about 40 meV per Sc atom), fcc Ir and fcc Pd (ferromagnetic in r²SCAN, unlike the real metal; the moments lower that metal by about 10 meV per Pd atom)."], "structure": {"cell": {"a": 3.181, "c": 6.799}, "sites": [["Sc", "2g", 0, 0, 0.2427], ["Ir", "1c", 0.5, 0.5, 0], ["Pd", "1d", 0.5, 0.5, 0.5]], "relaxed_in": "r²SCAN", "before_relaxation": {"source": "a calculated one from the Open Quantum Materials Database", "space_group": "P4/mmm", "cell": {"a": 3.203, "c": 6.801}, "sites": [["Sc", "2g", 0, 0, 0.2429], ["Ir", "1c", 0.5, 0.5, 0], ["Pd", "1d", 0.5, 0.5, 0.5]]}}, "values": {"formation_energy_eV_per_atom": -1.024, "energy_above_hull_meV_per_atom": 17, "cohesive_energy_eV_per_atom": 5.84, "band_gap_eV": 0.0, "states_at_fermi_level_per_eV_per_atom": 0.47, "unenhanced_sommerfeld_coefficient_mJ_per_K2_per_mol_of_atoms": 1.1, "density_g_per_cm3": 9.38, "volume_Å3_per_atom": 17.2, "magnetic_order": "none", "formation_energy_with_spin_orbit_eV_per_atom": -1.013, "band_gap_with_spin_orbit_eV": 0.0, "states_at_fermi_level_with_spin_orbit_per_eV_per_atom": 0.46, "dimensions_of_bonding": 3, "is_polar": false, "nearest_neighbours_Å": {"Sc–Ir": 2.79, "Sc–Pd": 2.85}, "neighbours": {"Sc": "4 Ir at 2.79 Å, 4 Pd at 2.85 Å and 6 Sc (4 at 3.18, 1 at 3.30 and 1 at 3.50 Å)", "Ir": "8 Sc at 2.79 Å and 4 Ir at 3.18 Å", "Pd": "8 Sc at 2.85 Å and 4 Pd at 3.18 Å"}, "shortest_distances_of_other_pairs_Å": {"Ir–Pd": 3.4}, "lowest_mixture_of_other_formulas": [{"formula": "Sc3Ir2Pd", "space_group": "P4/mmm", "share_of_atoms": 0.667, "formation_energy_eV_per_atom": -1.06, "structure_is_from": "Alexandria"}, {"formula": "Sc6IrPd5", "space_group": "Cmmm", "share_of_atoms": 0.333, "formation_energy_eV_per_atom": -0.952, "structure_is_from": "Alexandria"}], "energy_above_that_mixture_meV_per_atom": 0}, "notes_on_the_results": {"notes": ["The crystal lies 17 meV per atom above another structure of this formula, one from the Materials Project in space group Fm-3m. That structure has a formation energy of −1.041 eV per atom and 17.1 Å³ per atom, and is listed with 4 atoms in its primitive cell. On its own mesh of k-points, that structure's gap is zero in r²SCAN.", "The relaxed crystal is itself among the listed phases, one from Alexandria.", "No lower state came from starting with parallel or opposed spins."]}, "run_times": {"relaxation_and_ground_state": ["The learned potential PET-MAD, first guess at the structure, which DFT may not use (4 atoms): 11 s on 4 vCPUs (AMD EPYC).", "Our DFT code, r²SCAN single point, 10 runs: from 6 s (4 atoms, 486 k-points, light settings) to 27 s (8 atoms, 256 k-points, spin-polarised, light settings) on 4 vCPUs (Intel Xeon), summing to 2.1 min.", "Our DFT code, r²SCAN relaxation (4 atoms, 512 k-points, 6 steps): 14 s on 4 vCPUs (Intel Xeon).", "Our DFT code, r²SCAN relaxation (4 atoms, 3,072 k-points, 6 steps): 11 s on 16 vCPUs (Intel Xeon).", "Our DFT code, r²SCAN single point with band energies (4 atoms, 576 k-points, bands at 286 k-points): 15 s on 4 vCPUs (Intel Xeon).", "Our DFT code, r²SCAN single point with density of states (4 atoms, 2,000 k-points): 19 s on 4 vCPUs (Intel Xeon).", "Our DFT code, r²SCAN+SOC single point with density of states (4 atoms, 2,000 k-points): 18 s on 16 vCPUs (Intel Xeon).", "Together these used 20 vCPU-minutes."]}}